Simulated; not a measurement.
{"formula": "Rh2Cu", "space_group": "P-3m1", "property": "orbital make-up of the electronic states", "method": {"name": "r²SCAN, with Löwdin's projections of the states", "program": "our DFT code", "known_error": "In our tests on 61 crystals, our DFT code and VASP agreed within 0.05 eV on a centre and 1 point on a share nine times in ten, but another choice of orbitals often changes a share by 10 to 60% of itself, and typically moves a centre by 0.1 eV, or by 0.3 for an early metal's d and 0.7 for a metal's p."}, "notes": ["Our DFT code projects the states on free atoms' orbitals, made orthogonal by Löwdin's method, and our own script averages over energy, so counts and shares are approximate.", "A shell's centre is the mean energy of the middle 80% of its filled states, over all its element's atoms, and its marks are the means around their 10% and 90% points. Its count includes its share of the bonds, so a formally empty shell has one too.", "Energies are from the Fermi level, and states are counted down to −12 eV. A shell may have gaps between its marks, so its centre is a mean and needn't be a level. Weight in a distant band can pull a mark far out, and the centre too.", "Densities of states are of both spins, and are converged to about 5%, except beside narrow peaks and in dips. Those at the Fermi level are averaged over about 0.1 eV, so beside a steep edge they take in its tail.", "The rest of the states lies in shells that aren't named, such as most elements' outer s, or in no orbital, as between the atoms. Most metals' empty p shells aren't projected on, so their neighbours' counts and shares take in part of that weight."], "values": {"filled_shells": {"Rh 4d": {"electrons_per_atom": 8.2, "centre_eV": -3.0, "lower_mark_eV": -5.4, "upper_mark_eV": -0.6}, "Cu 3d": {"electrons_per_atom": 9.7, "centre_eV": -2.67, "lower_mark_eV": -4.2, "upper_mark_eV": -1.3}}, "states_at_the_fermi_level_per_eV_per_atom": 1.0, "mean_states_per_eV_per_atom_in_ranges_from_the_fermi_level": {"−1.5 to 0 eV": 1.23, "−0.3 to 0 eV": 1.01, "0 to 0.3 eV": 1.35, "0 to 1.5 eV": 0.71}, "shares_at_the_fermi_level_percent": {"Rh 4d": 84, "Cu 3d": 9, "the rest": 7}, "states_at_the_fermi_level_per_eV_per_atom_of_its_element": {"Rh 4d": 1.26, "Cu 3d": 0.27}}, "structure": {"cell": {"a": 2.664, "c": 6.412}, "sites": [["Rh", "2d", "1/3", "2/3", 0.3306], ["Cu", "1a", 0, 0, 0]], "relaxed_in": "r²SCAN", "starting_structure": "a calculated one from the Alexandria database"}, "ground_state": {"method": "r²SCAN", "program": "our DFT code", "energy_above_hull_meV_per_atom": 48, "magnetic_order": "none"}, "notes_on_the_results": {"notes": ["Within 1.5 eV of the Fermi level the density of states, per eV and atom and averaged over about 0.1 eV, is highest (1.66) at −0.90 eV. Within 1.5 eV of the Fermi level it is lowest (0.28) at +1.35 eV."]}, "run_times": {"this_property": ["Our DFT code, r²SCAN single point with density of states (3 atoms, 1,350 k-points, 7,840-point k-mesh for the density of states): 20 s on 4 vCPUs (AMD EPYC)."]}}